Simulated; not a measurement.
{"formula": "ScTiCoNi", "space_group": "F-43m", "property": "magnetic ground state among collinear orders", "method": {"name": "r²SCAN", "program": "dft", "known_error": "On metals of V to Ni other than oxides and halides in our tests, it told rightly whether a magnet has a net moment or is an antiferromagnet in 82 of 96, made strong magnets' net moments 14% too large on average, and gave moments to 13 of 22 that have no magnetic order."}, "notes": ["The moments are spins alone, and a site's is that within a sphere whose radius is about 0.4 of its atom's shortest bond.", "Moments that are too large can reverse the polarisation's sign, as they do in iron.", "r²SCAN puts the magnetic metals Cr, Fe and Co too low in energy beside many of their compounds, so one that has been made can seem unstable, most of all where that element is among its competing phases.", "In our tests r²SCAN made most magnetic metals' net moments too large, a few by over half. A weak moment can be several times too large, and even a large one may not be real."], "caution": "Some of these results are doubtful; see the notes after them.", "values": {"magnetic_order": "ferromagnetic", "kind_of_order_is_decided_in_this_method": false, "net_moment_μB_per_formula_unit": 1.56, "magnetisation_T": 0.31, "site_moments_μB": {"Sc": -0.11, "Ti": -0.07, "Co": 1.45, "Ni": 0.59}, "spin_polarisation_at_fermi_level_percent": -17, "list_of_orders": [{"order": "parallel spins (0.3 μB on Ni)", "energy_meV_per_magnetic_atom": 0}, {"order": "spins opposed in 1/4 of the Co–Ni pairs at 3.07 Å, 1/4 of the Co–Co pairs at 4.34 Å and half at 6.14 Å (0.2 to 0.6 μB on Ni)", "energy_meV_per_magnetic_atom": 2.3}, {"order": "spins opposed in 2/3 of the Co–Co pairs at 4.34 Å and 1/3 at 6.14 Å (no moment on Ni)", "energy_meV_per_magnetic_atom": 17.5}]}, "structure": {"cell": {"a": 6.149}, "sites": [["Sc", "4a", 0, 0, 0], ["Ti", "4b", 0.5, 0.5, 0.5], ["Co", "4c", 0.25, 0.25, 0.25], ["Ni", "4d", 0.75, 0.75, 0.75]], "relaxed_in": "r²SCAN", "starting_structure": "a calculated one from the Alexandria database"}, "ground_state": {"method": "r²SCAN", "program": "dft", "energy_above_hull_meV_per_atom": 113}, "notes_on_the_results": {"notes": ["By their coarse meshes of k-points, the list's energies can be several meV off.", "The polarisation is averaged over about 0.1 eV, and is negative since it favours the minority spin.", "The magnetic order is undecided, since the lowest states are too close to rank with confidence. One of them has opposed spins and no net moment, and the values are for another.", "This is the lowest state found from seven collinear starts. The list's distances and energies, per Co or Ni atom, are from rougher runs with fewer k-points, on the structure relaxed from parallel spins. With the two compared states relaxed and with the full k-points, the best other state lies 0.7 meV per Co or Ni atom higher. The best other state turns over less often than the simplest orders do, as with two layers up and two down. Against parallel spins, one of the simplest lies at +24 meV per Co or Ni atom with the full k-points, and any that had only a rougher run may lie lower. The list leaves out further states, from +26 up."]}}